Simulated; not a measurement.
{"formula": "ScMg3Ag4", "space_group": "P4/mmm", "property": "Bader charges", "method": {"name": "r²SCAN, with Bader's analysis of the density", "program": "our DFT code", "known_error": "In our tests on over 100 crystals, our DFT code's and VASP's mean charges of an element differed by 0.01 e in the median, and by about 0.3 e at most, in perchlorates, where our DFT code's match a calculation with all the electrons."}, "notes": ["A Bader charge is not an oxidation state: in a salt it's usually smaller, and in an alloy it also counts how the atoms share the space.", "Our own script averages the atoms' charges, and gives any maximum of the density on a bond between two like atoms of a non-metal or metalloid to those atoms.", "Electrons between the atoms, as in an electride, count as an atom's unless the density has a maximum there."], "structure": {"cell": {"a": 4.71, "c": 6.698}, "sites": [["Sc", "1a", 0, 0, 0], ["Mg", "1b", 0, 0, 0.5], ["Mg", "1c", 0.5, 0.5, 0], ["Mg", "1d", 0.5, 0.5, 0.5], ["Ag", "4i", 0, 0.5, 0.2537]], "relaxed_in": "r²SCAN", "starting_structure": "a calculated one from the Alexandria database"}, "values": {"mean_charges_e": {"Sc": 1.56, "Mg": 1.55, "Ag": -1.55}, "mean_basin_volumes_Å3": {"Sc": 11.8, "Mg": 6.4, "Ag": 29.4}}, "ground_state": {"method": "r²SCAN", "program": "our DFT code", "energy_above_hull_meV_per_atom": 20, "magnetic_order": "none"}, "run_times": {"this_property": ["Our DFT code, r²SCAN single point with Bader charges (8 atoms, 576 k-points): 23 s on 4 vCPUs (AMD EPYC)."]}}